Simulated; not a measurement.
{"formula": "CsNaWF6", "space_group": "P-31c", "property": "magnetic ground state among collinear orders", "method": {"name": "r²SCAN+U (U = 3 eV on W)", "program": "dft", "known_error": "On oxides and halides with a U in our tests, it told rightly whether a magnet has a net moment or is an antiferromagnet in 158 of 184, missed measured ordered moments by 0.3 μB on average, and gave an order to 10 of 11 that really have none. Its competing phases and elements may have used any of our builds. Put on one zero, their energies agreed within 0.13 meV per atom in nine of ten, but about one magnetic run in fifty ended in another state."}, "notes": ["The moments are spins alone, and a site's is that within a sphere whose radius is about 0.4 of its atom's shortest bond. That holds only a third to three quarters of a 4d or 5d ion's spin.", "The values with spin–orbit coupling rest on a further run, with no atom moved and the spins started along c. All the others leave it out.", "This is the lowest state found from seven collinear starts.", "The gap in r²SCAN+U may be too narrow, but a U on Mo or W can also open a gap in a crystal that is really a metal.", "The magnetic orders were compared without spin–orbit coupling, which is strong on W, and can change which is lowest."], "caution": "Some of these results are doubtful; see the notes after them.", "values": {"magnetic_order": "ferromagnetic", "kind_of_order_is_decided_in_this_method": false, "net_moment_μB_per_formula_unit": 2.0, "magnetisation_T": 0.13, "site_moments_μB": {"W": 0.95, "F": 0.03}, "with_spin_orbit": {"sizes_of_spin_moments_μB": {"W": 0.92}, "net_spin_moment_μB_per_formula_unit": 1.92}, "without_it_on_the_same_k_points": {"sizes_of_spin_moments_μB": {"W": 0.95}, "net_spin_moment_μB_per_formula_unit": 2.0}}, "structure": {"cell": {"a": 5.754, "c": 12.863}, "sites": [["Cs", "2b", 0, 0, 0], ["Na", "2c", "1/3", "2/3", 0.25], ["W", "2d", "2/3", "1/3", 0.25], ["F", "12i", 0.0439, 0.395, 0.6609]], "relaxed_in": "r²SCAN+U (U = 3 eV on W)", "starting_structure": "a calculated one from the Alexandria database"}, "ground_state": {"method": "r²SCAN+U", "program": "dft", "energy_above_hull_meV_per_atom": 37}, "notes_on_the_results": {"notes": ["The lowest orders that were compared lie within 1 meV per magnetic atom of each other, so in this method the crystal would order only below about 10 K, if at all, unless other pairs of spins couple more strongly.", "The magnetic order is undecided, since the lowest states are too close to rank with confidence. One of them has opposed spins and no net moment, and the values are for another.", "The electrons with a U may settle in several states, and this is the lowest that a search found in this cell."]}}